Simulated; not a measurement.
{"material": "amorphous Ge₂₂As₂₀Se₂₉Te₂₉", "family": "selector and phase-change alloys", "design": {"base": "Ge", "second": "Se", "second_percent": 29, "third": "Te", "third_percent": 29, "fourth": "As", "fourth_percent": 20}, "nominal_atomic_percent": {"As": 20.0, "Ge": 22.0, "Se": 29.0, "Te": 29.0}, "method": "One cell of this glass, which learned potentials quenched from the melt and DFT then relaxed. One cell's values scatter about the glass's. The melts were cooled under a load, which was chosen to bring six trial glasses near their measured densities. So fast a quench leaves more disorder than a real glass has, and the composition may really crystallise or unmix. VASP then calculated the cells in r²SCAN+rVV10 at one k-point, without spin. A cell counts as relaxed if no force is over 0.15 eV/Å. A learned potential proposes how the ions follow a strain or a field, and directions in which it slides are pinned. That can leave one cell's modulus a fifth too high. The moduli are Voigt's averages, an upper bound. Neighbours are counted within 0.4 Å of the sum of their covalent radii but not across four-membered rings, and their means are over the atoms. The mean bond length averages each kind of bond's median. The formation energy is from the elements' crystals and molecules, whose runs had their own cutoff and k-meshes, with no correction. The electrons' responses are plain r²SCAN's. The spectrum is of independent electrons on a finer mesh, with the empty bands raised by HSE06's shift. Tauc's line is fitted where α is 100,000 to 400,000 per cm. The index is at 1550 nm, from that spectrum alone. The index leaves out the defects' absorption, below the Tauc gap or under 0.25 eV in r²SCAN. A nearly gapless cell's index can be a fifth from the others'.", "check_against_measurements": {"summary": "Against measurements on chalcogenide films and glasses, this method's mean error, and its root-mean-square error in a change, were: density 3% low and 4% (32 cases, and 1 with no value); Young's modulus 14% low and 20% (32 cases); index 7% high and 11% (18 cases); dielectric constant κ 4% high and 24% (8 cases, and 2 with no value); Tauc gap 22% low and 29% (27 cases). Over amorphous materials of all sorts, they were 1% high and 2% for 50 bond lengths, and 1% high and 13% for 53 coordination numbers. Between like materials the Tauc gap did no better than predicting no change. There were too few cases to judge dielectric constant κ. No formation energy or thermal conductivity was compared.", "properties": {"density": {"bar": "met", "least_change_taken_as_resolved": "10%"}, "Young's modulus": {"bar": "missed, with an error in a change of 20%, against a bar of 13% and 44% for predicting no change", "least_change_taken_as_resolved": "22%"}, "refractive index": {"bar": "missed, with an error in a change of 11%, against a bar of 3.5% and 22% for predicting no change", "least_change_taken_as_resolved": "13%"}, "mean bond length": {"bar": "missed, with an error in a change of 2.7% among films, against a bar of 2% and 22% for predicting no change", "least_change_taken_as_resolved": "4%"}, "mean coordination number": {"bar": "missed, with an error in a change of 13% (15% among films), against a bar of 10% and 69% for predicting no change", "least_change_taken_as_resolved": "17%"}}, "failed": {"Tauc gap, between like materials": "an error in a change of 29%, against a bar of 9% and 24% for predicting no change"}}, "atoms_in_the_cell": {"As": 20, "Ge": 22, "Se": 29, "Te": 29}, "density_g_per_cm3": 4.856, "youngs_modulus_gpa": 22.302, "mean_coordination": 2.64, "mean_bond_length_angstrom": 2.511, "formation_energy_ev_per_atom": -0.039, "bulk_modulus_gpa": 15.63, "shear_modulus_gpa": 8.835, "failures": [], "structure_from_the_learned_potential": {"cubic_cell_side_angstrom": 14.49, "positions_angstrom": {"As": [[9.453, 2.889, 11.823], [10.048, 13.693, 11.137], [4.37, 11.251, 3.814], [1.371, 6.445, 2.522], [9.087, 3.727, 8.147], [1.944, 4.469, 10.519], [5.295, 8.062, 14.263], [11.757, 3.627, 12.414], [4.575, 0.529, 12.482], [0.055, 14.366, 8.529], [11.313, 6.269, 9.049], [11.734, 3.374, 4.671], [7.341, 10.909, 9.611], [2.07, 9.318, 7.79], [6.2, 4.46, 6.247], [2.199, 5.055, 8.089], [9.664, 6.701, 6.158], [0.356, 7.74, 4.407], [5.492, 3.014, 4.342], [2.074, 0.469, 1.507]], "Ge": [[10.176, 14.446, 4.971], [4.769, 4.191, 12.743], [1.04, 12.614, 6.955], [6.175, 10.185, 13.32], [7.226, 5.392, 1.977], [12.243, 2.574, 2.329], [14.146, 10.198, 10.483], [7.032, 9.006, 6.277], [12.801, 11.108, 8.601], [10.673, 11.652, 1.66], [2.631, 1.396, 13.754], [1.029, 13.923, 10.794], [12.835, 5.677, 0.742], [11.003, 8.322, 10.337], [7.22, 13.839, 5.21], [10.943, 0.406, 0.501], [2.995, 8.384, 2.785], [3.743, 13.593, 4.331], [14.337, 4.851, 7.425], [12.688, 4.78, 10.469], [3.848, 11.597, 1.357], [12.024, 11.918, 12.729]], "Se": [[1.277, 9.876, 3.793], [12.401, 13.432, 8.91], [0.055, 11.984, 12.051], [3.06, 11.524, 7.563], [3.083, 3.641, 14.345], [1.431, 13.898, 4.952], [11.238, 5.701, 13.457], [4.894, 2.449, 11.097], [13.945, 3.616, 1.056], [8.938, 13.678, 6.866], [0.154, 5.875, 11.272], [5.717, 12.221, 0.009], [11.743, 0.091, 12.707], [5.106, 14.44, 6.119], [4.996, 4.722, 2.764], [1.795, 12.674, 0.78], [10.197, 2.589, 1.024], [12.774, 11.575, 0.571], [6.47, 11.081, 7.37], [4.315, 0.42, 2.362], [9.188, 13.365, 0.819], [8.331, 1.015, 3.873], [13.833, 10.952, 6.482], [13.143, 3.244, 8.696], [10.675, 10.09, 8.697], [7.022, 2.656, 7.63], [12.749, 8.885, 11.893], [12.045, 1.195, 5.721], [1.732, 9.137, 10.181]], "Te": [[7.969, 7.351, 8.074], [9.243, 9.493, 1.412], [2.898, 2.599, 7.534], [5.265, 9.892, 10.9], [8.877, 10.278, 13.179], [14.227, 4.145, 4.917], [6.942, 11.712, 3.69], [7.048, 4.875, 13.714], [0.208, 7.417, 0.428], [8.849, 7.817, 11.763], [7.794, 13.834, 12.382], [6.291, 7.992, 2.17], [3.813, 6.14, 11.312], [6.969, 13.55, 9.753], [8.371, 4.833, 4.814], [12.991, 0.101, 2.025], [0.454, 1.44, 12.317], [9.211, 8.949, 4.82], [4.818, 7.855, 5.372], [12.529, 8.545, 3.442], [11.279, 6.199, 2.822], [2.896, 3.02, 4.842], [2.992, 9.393, 0.153], [4.297, 7.936, 8.115], [3.556, 13.453, 10.653], [8.291, 4.816, 10.441], [10.855, 12.033, 4.215], [10.157, 1.584, 9.637], [13.273, 7.233, 7.625]]}}, "structure_relaxed_by_dft": {"cubic_cell_side_angstrom": 14.593, "positions_angstrom": {"As": [[9.577, 2.979, 11.853], [10.075, 13.856, 11.273], [4.326, 11.334, 3.846], [1.55, 6.438, 2.585], [9.235, 3.884, 8.106], [1.898, 4.514, 10.418], [5.517, 8.245, 14.263], [11.913, 3.627, 12.419], [4.6, 0.534, 12.474], [0.045, 14.41, 8.607], [11.359, 6.34, 9.179], [11.714, 3.569, 4.626], [7.466, 10.953, 9.721], [2.126, 9.459, 7.803], [5.957, 4.434, 6.352], [2.232, 5.107, 7.981], [9.453, 5.987, 6.746], [0.483, 7.708, 4.497], [5.397, 2.991, 4.38], [2.036, 0.426, 1.437]], "Ge": [[10.15, 0.132, 5.026], [4.688, 4.175, 12.728], [1.033, 12.705, 7.01], [6.37, 10.434, 13.417], [7.186, 5.15, 1.782], [12.303, 2.598, 2.355], [14.278, 10.257, 10.546], [7.34, 9.187, 6.175], [12.933, 11.14, 8.68], [10.76, 11.699, 1.918], [2.641, 1.339, 13.78], [1.046, 13.938, 10.839], [13.023, 5.665, 0.722], [11.099, 8.404, 10.472], [7.187, 14.02, 5.22], [11.014, 0.302, 0.597], [3.153, 8.456, 2.824], [3.702, 13.673, 4.396], [14.421, 4.926, 7.428], [12.813, 4.841, 10.503], [3.899, 11.724, 1.348], [12.193, 11.988, 12.991]], "Se": [[1.336, 9.881, 3.817], [12.482, 13.452, 9.005], [0.144, 12.018, 12.159], [3.083, 11.7, 7.655], [3.053, 3.598, 14.374], [1.4, 14.012, 5.019], [11.413, 5.682, 13.539], [4.787, 2.463, 11.069], [14.072, 3.569, 1.075], [8.878, 13.88, 6.901], [0.174, 5.979, 11.242], [5.728, 12.446, 14.586], [11.846, 0.011, 12.919], [5.069, 0.002, 6.147], [4.96, 4.713, 2.756], [1.768, 12.701, 0.823], [10.28, 2.518, 1.004], [12.87, 11.644, 0.768], [6.645, 11.166, 7.468], [4.237, 0.379, 2.396], [9.29, 13.325, 0.906], [8.281, 1.083, 3.855], [14.001, 10.991, 6.553], [13.341, 3.286, 8.77], [10.809, 10.103, 8.761], [7.254, 2.718, 7.44], [12.904, 8.928, 11.966], [11.959, 1.424, 5.81], [1.762, 9.193, 10.185]], "Te": [[7.98, 7.633, 8.202], [9.259, 9.554, 1.875], [2.77, 2.593, 7.493], [5.341, 10.102, 11.034], [9.023, 10.504, 13.321], [14.263, 4.192, 4.909], [6.906, 11.826, 3.796], [7.011, 4.679, 13.684], [0.342, 7.398, 0.497], [9.006, 8.03, 11.995], [7.759, 14.183, 12.42], [6.462, 7.797, 2.031], [3.81, 6.123, 11.266], [7.143, 13.628, 9.812], [7.874, 5.315, 4.814], [13.012, 0.081, 2.223], [0.462, 1.351, 12.349], [9.579, 8.895, 4.694], [4.954, 8.095, 5.463], [12.788, 8.462, 3.435], [11.403, 6.196, 2.737], [2.783, 3.041, 4.798], [3.181, 9.439, 0.155], [4.363, 8.111, 8.147], [3.604, 13.589, 10.612], [8.401, 4.876, 10.443], [10.713, 12.245, 4.459], [10.3, 1.469, 9.839], [13.244, 7.275, 7.628]]}}, "run_times": ["melt and quench on a learned NEP in LAMMPS, and an anneal on PET-MAD-S 1.6, 6 runs (100 atoms): 904 to 1,008 s each on 4 vCPUs (AMD EPYC).", "r²SCAN+rVV10 relaxation in VASP, 6 runs (100 atoms): 544 to 1,327 s each on 16 vCPUs (AMD EPYC, Intel Xeon).", "r²SCAN response to a field in VASP, 3 runs (100 atoms): 1,402 to 1,960 s each on 16 vCPUs (AMD EPYC, Intel Xeon).", "r²SCAN+rVV10 force constants in VASP, 3 runs (100 atoms): 400 to 593 s each on 16 vCPUs (AMD EPYC, Intel Xeon).", "r²SCAN+rVV10 elastic constants in VASP, 6 runs (100 atoms): 663 to 1,192 s each on 16 vCPUs (AMD EPYC, Intel Xeon).", "HSE06 levels in VASP, 4 runs (100 atoms): 160 to 277 s each on 16 vCPUs (AMD EPYC, Intel Xeon).", "r²SCAN optical spectrum in VASP, 4 runs (100 atoms): 349 to 991 s each on 16 vCPUs (AMD EPYC, Intel Xeon).", "r²SCAN response to a field in VASP, with no result: 87 s on 16 vCPUs (AMD EPYC)."]}